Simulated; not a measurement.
{"formula": "MgCdTe2", "space_group": "P3m1", "property": "spin–orbit splittings at the band edges", "method": {"name": "r²SCAN with spin–orbit coupling", "program": "dft", "known_error": "In our tests on 11 semiconductors with no atom heavier than tellurium, r²SCAN's split-off energies were typically 5% under the measured ones (in Carrier and Wei, arXiv:cond-mat/0403409), while its gaps are usually too narrow, and its spin splittings have had only one test against measurement (Sakano et al., arXiv:1205.3005)."}, "notes": ["The bands, and so the gap, were made self-consistent with spin–orbit coupling, with no atom moved.", "The remaining notes are on the crystal's structure and ground state.", "The gap in r²SCAN+rVV10 is typically 20 to 30% too narrow, by our tests.", "With spin–orbit coupling a gap in r²SCAN+rVV10 is usually too narrow, so it needn't be nearer the real one than the gap without."], "values": {"r²SCAN_gap_without_the_coupling_eV": 1.89, "r²SCAN_gap_with_the_coupling_eV": 1.64, "valence_top_at": "Γ", "conduction_bottom_at": "Γ", "valence_spin_splitting_meV": 0, "valence_spin_splitting_coefficient_α_eV_Å": "under 0.05", "conduction_spin_splitting_meV": 0, "conduction_spin_splitting_coefficient_α_eV_Å": 0.31}, "structure": {"cell": {"a": 4.584, "c": 7.483}, "sites": [["Mg", "1a", 0, 0, 0], ["Cd", "1b", "1/3", "2/3", 0.4951], ["Te", "1a", 0, 0, 0.6266], ["Te", "1b", "1/3", "2/3", 0.1175]], "relaxed_in": "r²SCAN+rVV10", "starting_structure": "a calculated one from the Alexandria database"}, "ground_state": {"method": "r²SCAN+rVV10", "program": "dft", "energy_above_hull_meV_per_atom": 4, "magnetic_order": "none"}, "notes_on_the_results": {"notes": ["Without the coupling, the valence edge at Γ has three levels within 141 meV. With it, the second pair of levels there lies 103 meV lower than the first, and the third 844 meV lower. The closest fit to one threefold level has a split-off energy of 784 meV. That doesn't count as a value, since without the coupling another level lies 799 meV lower, and the coupling here may be strong enough to mingle the two.", "Without the coupling, the conduction edge isn't a threefold level that lies clear of the other bands, so it gets no split-off energy.", "Spins at the valence edge: the band's two branches lie within 1 meV of each other. Near Γ they have no splitting that is linear in k, or one with a coefficient under 0.05 eV Å.", "Spins at the conduction edge: the band's two branches lie within 1 meV of each other. Near Γ they part by 2αk, with a linear coefficient α of 0.31 eV Å across [0 0 1] and next to nothing along it. The spins circle round the point at right angles to k, in Rashba's pattern. Their component along any one axis makes up at most 50% of their squared length, with each direction of k weighted by its splitting squared. By the same measure, Rashba's pattern makes up 100%."]}, "run_times": {"this_property": ["r²SCAN single point, 2 runs (4 atoms): 5 s (75 k-points) and 7 s (320 k-points) on 4 vCPUs (AMD EPYC).", "r²SCAN single point with band energies, 2 runs (4 atoms, 75 k-points): 5 s (bands at 7 k-points) and 9 s (bands at 68 k-points) on 4 vCPUs (AMD EPYC).", "r²SCAN+SOC single point with band energies (4 atoms, 75 k-points, with a search for the band edges over many further k-points): 9 s on 16 vCPUs (AMD EPYC).", "Together these used 4.1 vCPU-minutes."]}}